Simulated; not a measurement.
{"formula": "VP3O9", "space_group": "Cc", "property": "magnetic ordering temperature, exchange couplings and magnons", "method": {"name": "r²SCAN+U (U = 1 eV on V) fit to collinear orders' energies, with a classical Monte Carlo", "program": "The DFT code and UppASD 6.0.2", "known_error": "On oxides and fluorides with a U it was mostly too low, and came within a quarter of the measured ordering temperature for 7 of 9 in our first test but only 1 of 11 in a second, where it gave 0.1 to 2 times the measured one, and it was far too high for a ferromagnetic iodide."}, "notes": ["These values belong to the calculated collinear order, which may well not be the real one, and another order would have others.", "The couplings are from the energies of collinear orders, with the relaxed crystal held. 12 runs were made, in cells of up to 156 atoms. The k-meshes have 6 to 12 points.", "The Curie–Weiss temperature is much rougher than an ordering temperature, and can have the wrong sign where couplings compete.", "A coupling's neighbours are the number of such pairs that an atom of its first site has, on average.", "With the same couplings, quantum spins S would have mean-field and Curie–Weiss temperatures (S + 1)/S times as large as these classical ones.", "With a U the couplings and magnons may still be too strong. Classical spins order too low, which can hide that in the temperature.", "An element's sites are numbered as they come in the structure.", "The remaining notes are on the crystal's structure and ground state.", "In our tests on oxides, the gap in r²SCAN with a U missed measured ones by 0.5 eV on average, and was about as often too wide as too narrow.", "r²SCAN+U can choose the wrong magnetic order, or give one to a crystal that really has none."], "caution": "The crystal's structure or ground state is in some doubt; see the notes after the results.", "values": {"curie_temperature_K": 3.3, "mean_field_temperature_K": 5.9, "curie_weiss_temperature_K": 5.5, "model_keeps_the_order": true, "magnon_bandwidth_meV": 3.2, "spin_wave_stiffness_meV_Å2": 4.4, "exchange_stiffness_pJ_per_m": 0.02, "mean_spins_with_what_they_induce_μB": {"V1": 2.0, "V2": 2.0, "V3": 2.0}, "chief_couplings": [{"pair": "V1–V2", "distance_Å": 5.29, "neighbours": 1, "J_meV": 0.27}, {"pair": "V1–V2", "distance_Å": 5.36, "neighbours": 1, "J_meV": 0.55}, {"pair": "V1–V3", "distance_Å": 5.56, "neighbours": 1, "J_meV": 0.44}, {"pair": "V2–V3", "distance_Å": 5.58, "neighbours": 1, "J_meV": 0.5}, {"pair": "V1–V1", "distance_Å": 5.63, "neighbours": 2, "J_meV": 0.09}, {"pair": "V2–V2", "distance_Å": 5.82, "neighbours": 2, "J_meV": 0.29}]}, "structure": {"cell": {"a": 13.242, "b": 19.169, "c": 9.473, "beta": 127.19}, "sites": [["V", "4a", 0, 0.0796, 0], ["V", "4a", 0.0034, 0.4116, 0.0035], ["V", "4a", 0.4812, 0.2553, 0.9666], ["P", "4a", 0.1287, 0.1958, 0.303], ["P", "4a", 0.1294, 0.1365, 0.8091], ["P", "4a", 0.146, 0.4728, 0.8382], ["P", "4a", 0.2253, 0.3552, 0.7098], ["P", "4a", 0.2529, 0.3135, 0.2546], ["P", "4a", 0.2653, 0.0197, 0.7743], ["P", "4a", 0.348, 0.1369, 0.6541], ["P", "4a", 0.3522, 0.1978, 0.1529], ["P", "4a", 0.3651, 0.4691, 0.6807], ["O", "4a", 0.0179, 0.214, 0.2987], ["O", "4a", 0.0283, 0.1094, 0.818], ["O", "4a", 0.0476, 0.4644, 0.8666], ["O", "4a", 0.0914, 0.1703, 0.6419], ["O", "4a", 0.0987, 0.163, 0.1381], ["O", "4a", 0.1295, 0.4695, 0.2211], ["O", "4a", 0.1288, 0.3086, 0.5641], ["O", "4a", 0.1343, 0.3374, 0.083], ["O", "4a", 0.1534, 0.0183, 0.1232], ["O", "4a", 0.1548, 0.4007, 0.7652], ["O", "4a", 0.22, 0.2609, 0.3525], ["O", "4a", 0.2177, 0.1445, 0.4625], ["O", "4a", 0.2171, 0.1897, 0.9669], ["O", "4a", 0.2282, 0.076, 0.8579], ["O", "4a", 0.2639, 0.4083, 0.6202], ["O", "4a", 0.2824, 0.4761, 0.0251], ["O", "4a", 0.3285, 0.0616, 0.7017], ["O", "4a", 0.3343, 0.2702, 0.2151], ["O", "4a", 0.3403, 0.3667, 0.3878], ["O", "4a", 0.34, 0.324, 0.873], ["O", "4a", 0.3565, 0.1887, 0.7781], ["O", "4a", 0.3678, 0.0209, 0.4307], ["O", "4a", 0.374, 0.1422, 0.278], ["O", "4a", 0.3978, 0.499, 0.8497], ["O", "4a", 0.4524, 0.2095, 0.1293], ["O", "4a", 0.4557, 0.1355, 0.6435], ["O", "4a", 0.4736, 0.4459, 0.6845]], "relaxed_in": "r²SCAN+U (U = 1 eV on V)", "starting_structure": "a measured one from the Crystallography Open Database"}, "ground_state": {"method": "r²SCAN+U", "program": "dft", "energy_above_hull_meV_per_atom": 0, "magnetic_order": "ferromagnetic", "kind_of_order_is_decided_in_this_method": false}, "notes_on_the_results": {"notes": ["They are fitted to E = −Σ J e·e over pairs of unit vectors, so a positive J favours parallel spins. There are 7 couplings, out to 5.8 Å, which take in those of longer bonds. Of the couplings, 1 is too small to tell from none, and taken as none. The fit misses the energies by 0.01 meV per spin, where those energies span 1.4 meV per spin.", "All of one atom's couplings add up to: V1 +1.44, V2 +1.90, V3 +0.94 meV.", "In the model this order is stable against every small turn, so no spiral, canting or other order lies lower.", "The magnons are from linear spin-wave theory without anisotropy. Their stiffness is the geometric mean of three principal values that run from 2.7 to 7.2 meV Å².", "The remaining notes are on the crystal's structure and ground state.", "The magnetic order is undecided, since the lowest states are too close to rank with confidence."]}, "run_times": {"this_property": ["r²SCAN+U single point, 12 runs (spin-polarised): from 47 s to 2.5 min (both of those: 78 atoms, 12 k-points) on 16 vCPUs (AMD EPYC), summing to 18 min.", "UppASD, classical Heisenberg Monte Carlo temperature scan with the model's ground state and spin waves (6 spins and 12 couplings per cell, supercells of some thousands of spins): 18 s on 16 vCPUs (AMD EPYC).", "Together these used 4.9 vCPU-hours."]}}